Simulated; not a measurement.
{"formula": "Be2BrCl3", "space_group": "Cm", "property": "orbital make-up of the electronic states", "method": {"name": "r²SCAN+rVV10, with Löwdin's projections of the states", "program": "our DFT code", "known_error": "In our tests on 61 crystals, our DFT code and VASP agreed within 0.05 eV on a centre and 1 point on a share nine times in ten, but another choice of orbitals often changes a share by 10 to 60% of itself, and typically moves a centre by 0.1 eV, or by 0.3 for an early metal's d and 0.7 for a metal's p."}, "notes": ["Our DFT code projects the states on free atoms' orbitals, made orthogonal by Löwdin's method, and our own script averages over energy, so counts and shares are approximate.", "A shell's centre is the mean energy of the middle 80% of its filled states, over all its element's atoms, and its marks are the means around their 10% and 90% points. Its count includes its share of the bonds, so a formally empty shell has one too.", "Energies are from the valence-band top, and states are counted down to −17 eV. A shell may have gaps between its marks, so its centre is a mean and needn't be a level. Weight in a distant band can pull a mark far out, and the centre too.", "The shares of the highest filled and the lowest empty state are means over any states that are degenerate with them. Those within 0.3 eV can differ, since a flatter band nearby can outweigh that state.", "These states are calculated without spin–orbit coupling, which would split Br 4p.", "The remaining notes are on the crystal's structure and ground state.", "The gap of a halide in r²SCAN+rVV10 is typically 25 to 35% too narrow, by our tests."], "caution": "Some of these results are doubtful; see the notes after them.", "structure": {"cell": {"a": 11.196, "b": 5.278, "c": 5.258, "beta": 117.31}, "sites": [["Be", "4b", 0, 0.2463, 0], ["Br", "2a", 0.3759, 0, 0.6478], ["Cl", "2a", 0.1111, 0, 0.9007], ["Cl", "2a", 0.6098, 0, 0.3085], ["Cl", "2a", 0.8921, 0, 0.1089]], "relaxed_in": "r²SCAN+rVV10", "starting_structure": "a calculated one from the Open Quantum Materials Database"}, "values": {"filled_shells": {"Br 4p": {"electrons_per_atom": 5.2, "centre_eV": -1.15, "lower_mark_eV": -3.5, "upper_mark_eV": -0.1}, "Cl 3p": {"electrons_per_atom": 5.3, "centre_eV": -2.16, "lower_mark_eV": -4.1, "upper_mark_eV": -0.7}}, "shares_within_0.3_eV_of_the_valence_band_top_percent": {"Br 4p": 71, "Cl 3p": 27, "the rest": 2}, "shares_within_0.3_eV_of_the_conduction_band_bottom_percent": {"Cl 3p": 8, "Br 4p": 3, "the rest": 89}, "shares_of_the_highest_filled_state_percent": {"Br 4p": 60, "Cl 3p": 39, "the rest": 1}, "shares_of_the_lowest_empty_state_percent": {"Cl 3p": 8, "Br 4p": 3, "the rest": 89}}, "ground_state": {"method": "r²SCAN+rVV10", "program": "our DFT code", "energy_above_hull_meV_per_atom": 14, "magnetic_order": "none"}, "notes_on_the_results": {"notes": ["The rest of the states lies in shells that aren't named, such as most elements' outer s, or in no orbital, as between the atoms. At the conduction-band bottom it is so large that the named shells are a poor description."]}, "run_times": {"this_property": ["Our DFT code, r²SCAN+rVV10 single point with density of states (6 atoms, 6×6×6 k-mesh, 12×12×12 k-mesh for the density of states): 20 s on 16 vCPUs (AMD EPYC)."]}}